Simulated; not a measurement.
{"formula": "KCuAlF6", "space_group": "Pnma", "property": "phonon spectrum", "method": {"name": "harmonic phonons by finite displacements in r²SCAN", "program": "Our DFT code for the forces and phonopy 4.13 for the interpolation, with our own scripts for the force constants and sums", "known_error": "In our tests of r²SCAN, 11 of 136 crystals with a measured structure had an imaginary mode, and in 7 crystals whose lowest mode was at 20i to 73i cm⁻¹, VASP's lay within 9 cm⁻¹ of it."}, "notes": ["The force constants are from frozen waves at 8 distinct wavevectors, on a superlattice that is at least 13 Å across.", "The LO–TO splitting is from Born charges and ε∞ found by perturbation theory in our DFT code with PBEsol+U, on the crystal as relaxed in PBEsol+U, with a U of 7 eV on Cu, so the longitudinal modes and the highest frequency are less sure than the rest.", "The optical frequencies at Γ are without the shift of the longitudinal modes.", "The zone's boundary is listed only where a wave doubles the cell.", "The dispersion's lines are in the reciprocal axes of the conventional cell, and run from Γ up to the wave that doubles the primitive cell. A point with * is interpolated, which is least sure for the lowest branches, and can make a real mode imaginary. At ζ = 0 the longitudinal modes have their shift for that direction. Only the lowest and the highest modes are listed, and … stands for the rest.", "A negative frequency is an imaginary one.", "Wavevectors q are in the reciprocal axes of the conventional cell.", "The remaining notes are on the crystal's structure and ground state.", "r²SCAN can choose the wrong magnetic order, or give one to a crystal that really has none."], "caution": "Some of these results are doubtful; see the notes after them.", "values": {"has_imaginary_modes": true, "most_imaginary_frequency_cm-1": -25, "most_imaginary_at": "q = (1/2, 0, 0)", "highest_frequency_cm-1": 708, "optical_frequencies_at_gamma_cm-1": [6, 71, 72, 74, 78, 81, 82, 83, 84, 86, 98, 98, 101, 106, 112, 116, 117, 121, 123, 126, 129, 130, 132, 135, 140, 144, 145, 148, 152, 153, 157, 158, 158, 168, 182, 183, 183, 186, 200, 200, 206, 214, 230, 234, 237, 238, 238, 243, 244, 248, 253, 271, 272, 275, 277, 290, 308, 310, 326, 326, 327, 327, 332, 337, 340, 351, 353, 358, 363, 366, 367, 373, 381, 390, 394, 396, 398, 418, 419, 420, 424, 433, 439, 457, 459, 512, 530, 542, 549, 550, 560, 574, 576, 579, 588, 597, 607, 610, 615, 618, 622, 622, 624, 653, 684], "highest_longitudinal_frequency_at_gamma_cm-1": 708, "frequencies_at_zone_boundary_cm-1": {"q = (1/2, 0, 0)": [-25, -25, 70, 70, 75, 75, 82, 82, 84, 84, 91, 91, 96, 96, 102, 102, 106, 106, 116, 116, 120, 120, 124, 124, 130, 130, 140, 140, 143, 143, 144, 144, 159, 159, 164, 164, 172, 172, 187, 187, 193, 193, 200, 200, 213, 213, 227, 227, 235, 235, 244, 244, 245, 245, 277, 277, 277, 277, 313, 313, 318, 318, 330, 330, 334, 334, 353, 353, 357, 357, 366, 366, 374, 374, 375, 375, 378, 378, 396, 396, 404, 404, 425, 425, 430, 430, 437, 437, 538, 538, 547, 547, 553, 553, 585, 585, 593, 593, 602, 602, 620, 620, 622, 622, 635, 635, 682, 682], "q = (0, 0, 1/2)": [-4, -4, 49, 49, 66, 66, 77, 77, 81, 81, 91, 91, 93, 93, 100, 100, 107, 107, 112, 112, 126, 126, 127, 127, 138, 138, 139, 139, 150, 150, 150, 150, 158, 158, 158, 158, 171, 171, 187, 187, 192, 192, 200, 200, 227, 227, 241, 241, 242, 242, 244, 244, 250, 250, 276, 276, 277, 277, 300, 300, 319, 319, 325, 325, 328, 328, 338, 338, 356, 356, 364, 364, 369, 369, 373, 373, 394, 394, 409, 409, 412, 412, 425, 425, 436, 436, 451, 451, 521, 521, 540, 540, 556, 556, 586, 586, 594, 594, 600, 600, 620, 620, 622, 622, 635, 635, 683, 683], "q = (1/2, 0, 1/2)": [36, 36, 69, 69, 73, 73, 79, 79, 86, 86, 87, 87, 90, 90, 100, 100, 112, 112, 116, 116, 127, 127, 130, 130, 135, 135, 137, 137, 140, 140, 144, 144, 155, 155, 165, 165, 168, 168, 185, 185, 194, 194, 205, 205, 218, 218, 223, 223, 235, 235, 241, 241, 244, 244, 275, 275, 276, 276, 315, 315, 322, 322, 329, 329, 332, 332, 349, 349, 354, 354, 369, 369, 370, 370, 380, 380, 383, 383, 392, 392, 395, 395, 430, 430, 430, 430, 449, 449, 539, 539, 539, 539, 572, 572, 576, 576, 584, 584, 602, 602, 614, 614, 621, 621, 622, 622, 698, 698], "q = (0, 1/2, 0)": [45, 45, 46, 46, 75, 75, 77, 77, 86, 86, 89, 89, 94, 94, 96, 96, 108, 108, 112, 112, 112, 112, 123, 123, 129, 129, 130, 130, 146, 146, 153, 153, 163, 163, 167, 167, 183, 183, 186, 186, 205, 205, 216, 216, 216, 216, 221, 221, 225, 225, 252, 252, 260, 260, 280, 280, 303, 303, 310, 310, 312, 312, 321, 321, 324, 324, 338, 338, 338, 338, 378, 378, 382, 382, 390, 390, 398, 398, 410, 410, 428, 428, 438, 438, 458, 458, 469, 469, 478, 478, 517, 517, 527, 527, 551, 551, 585, 585, 593, 593, 634, 634, 648, 648, 652, 652, 674, 674], "q = (1/2, 1/2, 0)": [50, 50, 50, 50, 79, 79, 79, 79, 87, 87, 87, 87, 92, 92, 92, 92, 106, 106, 106, 106, 126, 126, 126, 126, 138, 138, 138, 138, 150, 150, 150, 150, 166, 166, 166, 166, 183, 183, 183, 183, 189, 189, 189, 189, 222, 222, 222, 222, 239, 239, 239, 239, 263, 263, 263, 263, 309, 309, 309, 309, 322, 322, 322, 322, 333, 333, 333, 333, 367, 367, 367, 367, 381, 381, 381, 381, 409, 409, 409, 409, 415, 415, 415, 415, 460, 460, 460, 460, 486, 486, 486, 486, 548, 548, 548, 548, 610, 610, 610, 610, 639, 639, 639, 639, 658, 658, 658, 658], "q = (0, 1/2, 1/2)": [62, 62, 64, 64, 65, 65, 72, 72, 85, 85, 86, 86, 95, 95, 101, 101, 103, 103, 104, 104, 121, 121, 124, 124, 134, 134, 138, 138, 138, 138, 149, 149, 159, 159, 172, 172, 177, 177, 191, 191, 203, 203, 213, 213, 219, 219, 231, 231, 237, 237, 254, 254, 257, 257, 267, 267, 295, 295, 310, 310, 310, 310, 323, 323, 325, 325, 330, 330, 346, 346, 381, 381, 384, 384, 386, 386, 400, 400, 414, 414, 424, 424, 437, 437, 457, 457, 468, 468, 489, 489, 493, 493, 523, 523, 551, 551, 606, 606, 611, 611, 625, 625, 636, 636, 661, 661, 667, 667], "q = (1/2, 1/2, 1/2)": [62, 62, 62, 62, 81, 81, 81, 81, 83, 83, 83, 83, 94, 94, 94, 94, 98, 98, 98, 98, 129, 129, 129, 129, 134, 134, 134, 134, 150, 150, 150, 150, 168, 168, 168, 168, 185, 185, 185, 185, 190, 190, 190, 190, 224, 224, 224, 224, 237, 237, 237, 237, 266, 266, 266, 266, 308, 308, 308, 308, 321, 321, 321, 321, 332, 332, 332, 332, 365, 365, 365, 365, 384, 384, 384, 384, 409, 409, 409, 409, 414, 414, 414, 414, 461, 461, 461, 461, 490, 490, 490, 490, 554, 554, 554, 554, 588, 588, 588, 588, 651, 651, 651, 651, 658, 658, 658, 658]}, "dispersion_cm-1": {"(ζ, 0, 0)": {"ζ = 0": [0, 0, 0, 6, 71, 72, 74, 78, 81, 83, 84, 86, 95, 98, 98, 101, 106, "…", 622, 624, 653, 665, 708], "ζ = 1/4*": [-18, -16, 37, 63, 69, 77, 78, 78, 80, 87, 88, 88, 97, 97, 97, "…", 622, 623, 657, 663, 700], "ζ = 11/24*": [-25, -24, 65, 74, 75, 76, 81, 82, 83, 85, 90, 90, 97, 97, 100, 103, "…", 622, 631, 640, 679, 685], "ζ = 1/2": [-25, -25, 70, 70, 75, 75, 82, 82, 84, 84, 91, 91, 97, 97, 102, 102, 106, 106, 116, 116, 120, 120, 124, 124, 130, 130, 139, 139, 143, 143, "…", 602, 602, 621, 621, 622, 622, 635, 635, 682, 682]}, "(0, ζ, 0)": {"ζ = 0": [0, 0, 0, 6, 71, 72, 74, 78, 81, 82, 83, 86, 98, 98, 101, 105, 106, "…", 622, 624, 653, 678, 684], "ζ = 1/8*": [-5, 7, 35, 49, 72, 73, 73, 79, 81, 84, 84, 85, 96, 97, 100, 103, "…", 629, 635, 652, 679, 681], "ζ = 1/4*": [11, 17, 60, 72, 72, 74, 77, 81, 81, 84, 87, 87, 92, 95, 99, 99, 107, "…", 642, 649, 650, 673, 679], "ζ = 1/2": [45, 45, 46, 46, 75, 75, 77, 77, 86, 86, 89, 89, 94, 94, 96, 96, 108, 108, 112, 112, 112, 112, 123, 123, 129, 129, 130, 130, 146, 146, "…", 593, 593, 634, 634, 648, 648, 652, 652, 674, 674]}, "(0, 0, ζ)": {"ζ = 0": [0, 0, 0, 6, 71, 72, 74, 78, 81, 82, 84, 86, 87, 98, 98, 101, 106, "…", 622, 624, 653, 681, 684], "ζ = 1/4*": [-8, 6, 26, 43, 68, 68, 71, 77, 79, 84, 87, 88, 94, 98, 100, "…", 621, 623, 648, 682, 684], "ζ = 1/3*": [-9, 6, 34, 54, 67, 67, 68, 77, 78, 86, 89, 90, 94, 98, 98, "…", 623, 623, 645, 682, 684], "ζ = 1/2": [-4, -4, 49, 49, 66, 66, 77, 77, 81, 81, 91, 91, 93, 93, 100, 100, 107, 107, 112, 112, 126, 126, 127, 127, 138, 138, 139, 139, 150, 150, "…", 600, 600, 620, 620, 622, 622, 635, 635, 683, 683]}}, "density_of_states": {"bin_width_cm-1": 40, "percent_of_modes": [1, 6, 13, 12, 7, 8, 6, 5, 8, 8, 7, 3, 2, 4, 3, 5, 3, 1], "percent_imaginary": 0.1}, "mean_frequency_cm-1": null, "zero_point_energy_meV_per_atom": null, "vibrational_entropy_J_per_K_mol_atoms": null, "isochoric_heat_capacity_J_per_K_mol_atoms": null}, "structure": {"cell": {"a": 6.632, "b": 7.039, "c": 9.739}, "sites": [["K", "4c", 0.0141, 0.25, 0.3814], ["Cu", "4c", 0.1839, 0.25, 0.7382], ["Al", "4a", 0, 0, 0], ["F", "4c", 0.0679, 0.25, 0.0135], ["F", "4c", 0.4252, 0.25, 0.8379], ["F", "8d", 0.1139, 0.5092, 0.8322], ["F", "8d", 0.2387, 0.5574, 0.0751]], "relaxed_in": "r²SCAN", "starting_structure": "a calculated one from the Materials Project"}, "ground_state": {"method": "r²SCAN", "program": "our DFT code", "energy_above_hull_meV_per_atom": 0, "magnetic_order": "antiferromagnetic"}, "notes_on_the_results": {"notes": ["There are imaginary modes at 2 of the 8 wavevectors that were calculated. The lowest calculated mode is 25i cm⁻¹ at q = (1/2, 0, 0). It has 79% of its kinetic energy on F and 11% on Al. F moves furthest. So the crystal would probably distort at 0 K, unless zero-point motion prevents it. Heat can make such a structure stable, which harmonic phonons can't show.", "The sums over the modes don't count as values, since they need every mode to be real. With every imaginary mode taken as a real one of the same size, the sums over the zone give a mean frequency of 297 cm⁻¹, a zero-point energy of 55.2 meV per atom, and at 298 K an entropy of 24.0 and a heat capacity of 20.4 J/(K·mol of atoms).", "The forces are those of its calculated antiferromagnetic order at 0 K.", "The remaining notes are on the crystal's structure and ground state.", "Without a U, the gap in r²SCAN of a compound with moments on an open d shell can be several times too narrow."]}, "run_times": {"this_property": ["Our DFT code, r²SCAN single point, 140 runs (spin-polarised): from 38 s (36 atoms, 64 k-points) to 2.1 min (72 atoms, 32 k-points) on 16 vCPUs (AMD EPYC), summing to 3.4 h.", "Our DFT code, PBEsol+U single point, 2 runs (36 atoms, 24 k-points, spin-polarised): 38 to 52 s each on 4 vCPUs (AMD EPYC).", "Our DFT code, PBEsol+U single point (36 atoms, 90 k-points, spin-polarised): 31 s on 16 vCPUs (AMD EPYC).", "Our DFT code, PBEsol+U search for the lowest filling of the orbitals (36 atoms, 8 k-points, spin-polarised, light settings): 2.1 min on 4 vCPUs (AMD EPYC).", "Our DFT code, PBEsol+U relaxation (36 atoms, 24 k-points, spin-polarised, 6 steps): 32 s on 16 vCPUs (AMD EPYC).", "Our DFT code, PBEsol+U single point with band energies, 3 runs (36 atoms, 90 k-points, spin-polarised): from 41 s (bands at 13 k-points) to 61 s (bands at 57 k-points) on 16 vCPUs (AMD EPYC), summing to 2.4 min.", "Our DFT code, PBEsol+U DFPT permittivity and Born charges with their ground state (36 atoms, 24 k-points, further k-points of its own for the field's response, spin-polarised): 62 s on 16 vCPUs (AMD EPYC).", "phonopy, phonon spectrum and thermal properties from given force constants (36 atoms): 9 s on 4 vCPUs (AMD EPYC).", "phonopy, phonon density of states from given force constants (36 atoms): 3 s on 4 vCPUs (AMD EPYC).", "phonopy, phonon dispersion from given force constants (36 atoms): 3 s on 4 vCPUs (AMD EPYC).", "Together these used 56 vCPU-hours."]}}